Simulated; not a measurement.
{"material": "C2/m TaAs₂(20-1) on Im-3m W(110)", "family": "joints between two conductors", "design": {"substrate": "W", "film": "TaAs2", "fit": 1}, "method": "One abrupt interface between two stoichiometric slabs in vacuum, at 0 K, with the film strained to the substrate. Indices are on the axes of each space group's standard setting. Each crystal was relaxed beforehand in r²SCAN+rVV10 in VASP. The learned potential PET-MAD ranked its faces and endings, and with D3 chose the arrangement, and but for magnetic metals and some other magnets set the film's thinning and inner displacements and each slab's far face, which DFT holds as they are. r²SCAN+rVV10 in our DFT code (PAW, 480 eV, dipole correction) relaxed up to 6 Å on each side of the interface, and the same atoms of each slab alone, for up to three pairs of endings. The values are those of the pair with the highest work of separation less the cost of its two cuts, which is the potential's less what the bare slabs gain in DFT.", "check_against_measurements": {"summary": "The works were compared with published values for 30 pairs. The 6 pairs of solid elements, whose values rest on estimated surface energies, were 0.27 J/m² off (root mean square), but the 24 of a metal on a carbide, nitride or boride, mostly measured as liquid drops and then raised by 28% (the median by which the solid metals' calculated surface energies exceed their liquids' measured surface tensions), were 1.3 J/m² too high on average, and their differences hardly beat predicting none (1.15 against 1.26 J/m²). The work functions of 41 faces, nearly all of elements, were 0.31 eV off, and 0.11 eV too low on average. Works between other compounds, and the distance, are unchecked. About a fifth of the library was added after this comparison: most of its magnets, ordered alloys and semimetals, every crystal of over 24 atoms, and those with Pr, Nd or a noble gas.", "properties": {"work of separation": {"bar": "missed, with an error in a change of 1.18 J/m², against a bar of 0.45 and 1.44 for predicting no change", "least_change_taken_as_resolved": "1.45 J/m²"}, "contact potential": {"bar": "missed, with an error in a change of 0.41 eV, against a bar of 0.30 and 0.82 for predicting no change", "least_change_taken_as_resolved": "0.45 eV"}}}, "warnings": ["Nothing tests how far the two crystals would react in time, or whether this interface could be grown. Other faces, endings or oxygen contents can give very different values."], "caution": "Some of these results are doubtful; see the notes after them.", "substrate": {"formula": "W", "space_group": "Im-3m", "lattice_lengths_A": [3.159, 3.159, 3.159], "face": "(110)", "cells_in_the_ending": 1, "outer_planes_before_relaxing": "W, W at 2.2 Å", "bare_work_function_eV": 4.98}, "film": {"formula": "TaAs2", "space_group": "C2/m", "lattice_lengths_A": [9.348, 3.406, 7.78], "face": "(20-1)", "cells_in_the_ending": 1, "outer_planes_before_relaxing": "As₂, Ta at 0.8 Å, Ta at 1.9 Å, As₂ at 2.6 Å", "on_the_relaxed_bare_face": "each element's outermost atom lies at a depth of 0.0 Å for As and 0.8 Å for Ta", "note": "The lattice lengths are the unstrained crystal's, and the bare levels the strained film's.", "bare_work_function_eV": 5.17}, "fit": "3 cells of TaAs₂(20-1) on 10 of W(110), with [112] along [3-31], in 70.6 Å² and 114 atoms; the film is strained by +3.7% and −2.1% in the plane and −0.1% along its normal", "values": {"work_of_separation_J_per_m2": 3.62, "shortest_distance_across_A": 2.45, "contact_potential_eV": 0.2}, "standard_errors": {}, "definitions": {"work_of_separation_J_per_m2": "The energy to part the interface into two relaxed slabs, with the film still strained.", "shortest_distance_across_A": "The shortest distance between an atom of the substrate and one of the film.", "contact_potential_eV": "The film's work function less the substrate's, on the bare faces that join."}, "search": ["the learned potential PET-MAD, with D3's dispersion, relaxed 32 placings, and has a work of separation of 3.87 J/m² for this one", "TaAs₂ ends, before relaxing and in one cell of its face, in As₂, Ta at 0.8 Å, Ta at 1.9 Å, As₂ at 2.6 Å"], "other_endings": [], "bonding": "shortest distance across 2.45 Å (As–W, the film's atom first); contacts within 1.17 times their covalent radii and 0.7 Å of both atoms' shortest: As–W 24.1 per nm² at 2.45–3.19 Å, Ta–W 5.7 per nm² at 2.95–3.22 Å", "structure": {"cell_A": [[-4.559, 5.158, 0.0], [-9.119, -5.158, 0.0], [0.0, 0.0, 38.4]], "symbols": "W W W W W W W W W W W W W W W W W W W W W W W W W W W W W W W W W W W W W W W W W W W W W W W W W W W W W W W W W W W W As As Ta Ta As As As As Ta Ta As As As As Ta Ta As As As As Ta Ta As As As As Ta Ta As As As As Ta Ta As As As As Ta Ta As As As As Ta Ta As As As As Ta Ta As As", "substrate_atoms": 60, "positions_from_the_learned_potential_A": [[-9.12, -1.29, 6.65], [-10.03, -2.58, 8.8], [-9.12, -1.29, 11.03], [-10.03, -2.58, 13.26], [-9.13, -1.28, 15.5], [-9.99, -2.53, 17.71], [-10.03, 1.29, 6.65], [-10.94, 0.0, 8.8], [-10.03, 1.29, 11.03], [-10.94, -0.0, 13.26], [-10.0, 1.28, 15.5], [-10.99, -0.04, 17.77], [-6.38, -1.29, 6.65], [-7.29, -2.58, 8.8], [-6.38, -1.29, 11.03], [-7.29, -2.58, 13.25], [-6.38, -1.28, 15.47], [-7.24, -2.63, 17.55], [-7.29, 1.29, 6.65], [-8.21, 0.0, 8.8], [-7.3, 1.29, 11.03], [-8.21, 0.0, 13.26], [-7.3, 1.29, 15.52], [-8.2, -0.02, 17.79], [-3.65, -1.29, 6.65], [-4.56, -2.58, 8.8], [-3.65, -1.29, 11.03], [-9.11, 2.58, 13.26], [-3.65, -1.29, 15.49], [-9.1, 2.59, 17.72], [-4.56, 1.29, 6.65], [-5.47, 0.0, 8.8], [-4.56, 1.29, 11.03], [-5.47, 0.01, 13.26], [-4.56, 1.31, 15.51], [-5.51, 0.04, 17.71], [-5.47, 3.87, 6.65], [-6.38, 2.58, 8.8], [-5.47, 3.87, 11.03], [-6.38, 2.58, 13.26], [-5.46, 3.86, 15.48], [-6.35, 2.59, 17.72], [-1.82, 1.29, 6.65], [-2.73, 0.0, 8.8], [-1.82, 1.29, 11.03], [-2.74, 0.0, 13.26], [-1.85, 1.3, 15.51], [-2.75, 0.01, 17.65], [-11.85, -1.29, 6.65], [-3.65, 2.58, 8.8], [-11.85, -1.29, 11.03], [-3.65, 2.58, 13.26], [-11.85, -1.29, 15.5], [-3.64, 2.62, 17.8], [-8.21, -3.87, 6.65], [-9.12, -5.16, 8.8], [-8.21, -3.87, 11.03], [-0.01, 0.0, 13.26], [-8.2, -3.87, 15.46], [-0.05, 0.05, 17.6], [-1.91, 1.13, 31.75], [-4.73, 3.02, 31.59], [-2.58, -1.39, 30.89], [-3.85, 1.1, 29.86], [-6.28, 1.92, 29.25], [-1.45, 0.23, 29.0], [-3.76, 0.85, 27.13], [-6.55, 2.57, 26.92], [-1.36, -0.02, 26.32], [-5.65, 0.73, 25.22], [-5.02, 3.29, 24.61], [-3.25, -0.15, 24.43], [-5.56, 0.45, 22.52], [-5.25, 3.89, 22.26], [-3.11, -0.33, 21.78], [-4.48, 1.98, 20.49], [-6.86, 3.03, 20.09], [-1.94, 1.25, 19.74], [-4.95, -0.59, 31.75], [-7.77, 1.3, 31.59], [-5.62, -3.11, 30.89], [-6.89, -0.62, 29.86], [-9.32, 0.2, 29.25], [-4.49, -1.49, 29.0], [-6.8, -0.87, 27.13], [-9.59, 0.85, 26.92], [-4.4, -1.74, 26.32], [-8.69, -0.99, 25.22], [-8.06, 1.57, 24.61], [-6.29, -1.86, 24.42], [-8.59, -1.22, 22.52], [-8.34, 2.21, 22.32], [-6.23, -2.16, 21.75], [-7.37, 0.45, 20.54], [-9.88, 1.17, 19.8], [-4.98, -0.73, 19.98], [-7.99, -2.31, 31.75], [-10.81, -0.42, 31.59], [-8.66, -4.83, 30.89], [-9.93, -2.34, 29.86], [-3.24, 3.64, 29.25], [-7.53, -3.21, 29.0], [-9.84, -2.59, 27.13], [-12.63, -0.87, 26.92], [-7.44, -3.46, 26.32], [-2.61, 2.45, 25.22], [-11.1, -0.15, 24.61], [-9.34, -3.58, 24.39], [-2.51, 2.21, 22.49], [-11.37, 0.47, 22.3], [-9.21, -3.87, 21.7], [-10.48, -1.38, 20.6], [-12.82, -0.6, 19.84], [-8.12, -2.08, 19.81]], "relaxed_positions_A": [[-9.12, -1.29, 6.65], [-10.03, -2.58, 8.8], [-9.12, -1.29, 11.03], [-10.02, -2.58, 13.26], [-9.12, -1.29, 15.49], [-9.98, -2.53, 17.74], [-10.03, 1.29, 6.65], [-10.94, 0.0, 8.8], [-10.03, 1.29, 11.03], [-10.94, -0.0, 13.26], [-10.0, 1.27, 15.5], [-10.98, -0.04, 17.75], [-6.38, -1.29, 6.65], [-7.29, -2.58, 8.8], [-6.38, -1.29, 11.03], [-7.28, -2.58, 13.26], [-6.37, -1.29, 15.48], [-7.25, -2.63, 17.6], [-7.29, 1.29, 6.65], [-8.21, 0.0, 8.8], [-7.3, 1.29, 11.03], [-8.2, -0.0, 13.26], [-7.29, 1.28, 15.51], [-8.2, -0.05, 17.75], [-3.65, -1.29, 6.65], [-4.56, -2.58, 8.8], [-3.65, -1.29, 11.03], [-9.11, 2.57, 13.26], [-3.64, -1.29, 15.48], [-9.07, 2.59, 17.72], [-4.56, 1.29, 6.65], [-5.47, 0.0, 8.8], [-4.56, 1.29, 11.03], [-5.47, 0.01, 13.26], [-4.55, 1.29, 15.5], [-5.5, 0.01, 17.7], [-5.47, 3.87, 6.65], [-6.38, 2.58, 8.8], [-5.47, 3.87, 11.03], [-6.38, 2.57, 13.26], [-5.45, 3.86, 15.49], [-6.33, 2.58, 17.71], [-1.82, 1.29, 6.65], [-2.73, 0.0, 8.8], [-1.82, 1.29, 11.03], [-2.73, -0.0, 13.26], [-1.84, 1.3, 15.51], [-2.74, -0.03, 17.66], [-11.85, -1.29, 6.65], [-3.65, 2.58, 8.8], [-11.85, -1.29, 11.03], [-3.64, 2.58, 13.26], [-11.85, -1.3, 15.5], [-3.63, 2.62, 17.82], [-8.21, -3.87, 6.65], [-9.12, -5.16, 8.8], [-8.21, -3.87, 11.03], [-0.0, 0.0, 13.26], [-8.2, -3.87, 15.47], [-0.03, 0.04, 17.6], [-1.97, 1.15, 31.8], [-4.78, 3.03, 31.64], [-2.64, -1.38, 30.94], [-3.91, 1.12, 29.91], [-6.34, 1.94, 29.29], [-1.5, 0.24, 29.04], [-3.82, 0.87, 27.18], [-6.6, 2.58, 26.96], [-1.42, -0.0, 26.36], [-5.71, 0.75, 25.26], [-5.08, 3.31, 24.66], [-3.3, -0.13, 24.46], [-5.61, 0.47, 22.56], [-5.31, 3.91, 22.29], [-3.16, -0.33, 21.8], [-4.51, 2.03, 20.57], [-6.91, 3.05, 20.05], [-2.02, 1.3, 19.75], [-5.01, -0.57, 31.8], [-7.82, 1.31, 31.64], [-5.68, -3.1, 30.94], [-6.95, -0.6, 29.91], [-9.38, 0.22, 29.29], [-4.54, -1.47, 29.04], [-6.86, -0.85, 27.18], [-9.64, 0.87, 26.96], [-4.45, -1.72, 26.36], [-8.75, -0.97, 25.26], [-8.12, 1.59, 24.66], [-6.34, -1.84, 24.46], [-8.65, -1.21, 22.57], [-8.4, 2.23, 22.34], [-6.28, -2.13, 21.78], [-7.44, 0.48, 20.57], [-9.92, 1.2, 19.79], [-5.04, -0.68, 20.0], [-8.05, -2.29, 31.8], [-10.86, -0.4, 31.64], [-8.72, -4.81, 30.94], [-9.99, -2.32, 29.91], [-3.3, 3.66, 29.29], [-7.58, -3.19, 29.04], [-9.9, -2.57, 27.18], [-12.68, -0.85, 26.96], [-7.49, -3.44, 26.36], [-2.67, 2.46, 25.26], [-11.16, -0.13, 24.66], [-9.38, -3.55, 24.42], [-2.56, 2.23, 22.53], [-11.42, 0.5, 22.32], [-9.27, -3.84, 21.71], [-10.5, -1.35, 20.66], [-12.85, -0.63, 19.85], [-8.15, -2.04, 19.83]], "largest_force_eV_per_A": 0.079}, "notes_on_the_results": {"warnings": ["TaAs₂ has few states at its Fermi level, which its faces, strain or doping can therefore move, and it's calculated without spin–orbit coupling."]}, "run_times": ["structure search with the learned potential PET-MAD and D3 (114 atoms): 136 s on 16 vCPUs (AMD EPYC).", "r²SCAN+rVV10 relaxation of a slab in our DFT code, 3 runs (54 to 114 atoms): 86 to 396 s each on 16 vCPUs (AMD EPYC).", "r²SCAN+rVV10 single point of a slab in our DFT code, 2 runs (60 to 114 atoms): 152 to 554 s each on 60 vCPUs (Intel Xeon).", "r²SCAN+rVV10 single point of a slab in our DFT code (54 atoms): 187 s on 16 vCPUs (Intel Xeon)."]}